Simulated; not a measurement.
{"material": "A free film of antipolar orthorhombic (Pbca) Hf0.5Zr0.5O2 with (100) faces, 6 layers of cations thick, at -3% biaxial strain, bare", "series": ["A free film of antipolar orthorhombic (Pbca) Hf0.5Zr0.5O2 with (100) faces, 6 layers of cations thick, bare. What changes is the strain.", "A free film of Hf0.5Zr0.5O2 with faces that come from the fluorite cube's {100}, 6 layers of cations thick, at -3% biaxial strain, bare. What changes is the phase and its face.", "A free film of a compound in the phase antipolar orthorhombic (Pbca) with (100) faces, 6 layers of cations thick, at -3% biaxial strain, bare. What changes is the compound."], "method": "Plane-wave PAW DFT in VASP 6.6.1, with static nuclei and a 600 eV cutoff, on a neutral periodic film of Hf6Zr6O24 with 14 Å of vacuum and a dipole correction. It was cut from the crystal's r²SCAN+rVV10 structure (indexed on a cell of 10.023, 5.238 and 5.063 Å at 90.0°, 90.0° and 90.0°), with a face of 4.911 × 5.081 Å at 90.0°. Hf and Zr fill alternate planes, which cross the film. Energies are on a 2×2 k-mesh that is shifted off Γ. Levels are on a 2×2 one with Γ, which can miss a band's edge, and so are HSE06's energies, as differences from r²SCAN+rVV10's. One-shot HSE06 is HSE06's energy and levels on r²SCAN+rVV10's orbitals, without self-consistency. There is no vibrational energy, substrate or electrode. The learned potential PET-MAD, with an electrostatic term of ours, relaxed 182 arrangements of a face on 1 cut between the layers of cations, with the inside held, and then 31 whole films. It also relaxed 43 starts made from the forms that like films take at another thickness or strain, in a smaller cell or in a like compound, or from its own with Hf and Zr exchanged. This film comes from such a start. With steps from PET-MAD, r²SCAN+rVV10 relaxed 12 structures, and this is the lowest that keeps the phase. The others ended +0.05, +0.13, +0.14, +0.23, +0.29, +0.32, +0.32, +0.43, +0.53, -1.45 and -1.45 eV from it. No larger cell was searched, and no other phase unless this film or a like one fell into it. Every atom was free, with no symmetry. The other functionals' values are single points on that structure and on its crystal's. By our own marks, a film keeps its phase if at most a twentieth of its middle layers' bonds break, as few are new, and as vectors they lie within 0.35 Å of the crystal's on average. A bond that moves by over 1.2 Å counts as broken.", "known_errors": ["r²SCAN+rVV10's bare surface energies, as means over Wulff shapes, against 17 measured on oxides, nearly all by calorimetry on powders: 28% off on average (our mark is 25%), and 7 are too large in size; the changes between them are 79% off (mark 50%), and 37 of 49 go the right way. This missed our marks. The measurements disagree too: monoclinic ZrO2 has 3.45 J/m² by its heat of solution (Radha et al., 2009), and 1.93 by that of adsorbing water (Drazin and Castro, 2015).", "r²SCAN+rVV10's shifts of the outer atoms, against 18 from diffraction on TiO2, Al2O3, MgO and ZnO: 64% off on average (our mark is 40%), and 12 are too large in size; 16 of 18 have the right sign. This missed our marks.", "The crystals' ionisation energies in HSE06, one-shot or self-consistent, against 9 from photoemission on oxides and GaN: 7% off on average (our mark is 10%), and 3 are too large in size; the changes between them are 71% off (mark 50%), and 24 of 27 go the right way. This missed our marks.", "A search with twice the effort, from another seed, found a lower form, by over 0.02 J/m², in 0 of 40 bare films that keep their phase. The largest gain was 0.00 J/m², or 0% of their mean surface energy.", "The records give the forms so found, but a film with no such start may have missed as much.", "In PBEsol, Quantum ESPRESSO's energies for each area differ from VASP's by 1.1% on average, in 82 of our bare films.", "On average over the 306 of our bare Hf0.5Zr0.5O2 films that had both, one-shot HSE06 differs from self-consistent HSE06 by 0.2% in the energy for each area, +0.05 eV (+0.6%) in the ionisation energy and +0.13 eV (+2.4%) in the gap."], "doubts": ["Some of these results are doubtful; see the notes after them."], "thickness_at_the_crystal's_density_nm": 1.54, "r²SCAN+rVV10_phase": "Of the 44 bonds that its middle has as cut, it has broken 2, and it has made 0 new. As vectors they lie 0.32 Å from the crystal's. The coordination there is 6.3. So it passes our marks. It is only metastable, as another film that was found lies 1.45 eV a cell (121 meV per cation) lower in r²SCAN+rVV10, at the same lattice. Of the 40 bonds that that one's middle has as cut, it has broken 14, and it has made 8 new. As vectors they lie 0.98 Å from the crystal's. The coordination there is 6.5. So it has left its phase, as it was cut. Of the compound's crystals that we calculated, each turned and strained to fit, the nearest to its middle is polar orthorhombic (Pca2₁), with the atoms a root-mean-square 0.06 Å off, and the next is non-polar orthorhombic (Pbcn), at 0.36 Å.", "energies": {"about": "The film's energy over that of its crystal under the same strain, for the area of its two faces, so it's their mean.", "excess_energy_J_per_m2": {"r²SCAN+rVV10": 2.161, "r²SCAN": 1.851, "PBEsol": 1.805, "LDA": 2.158, "one-shot HSE06": 1.715, "HSE06": 1.71, "spread_as_percent_of_the_main_value": 21}, "the_compound's_usual_phase": "monoclinic (P2₁/c)", "the_film's_energy_over_that_phase's_crystal_meV_per_cation": {"r²SCAN+rVV10": 665.8, "r²SCAN": 617.1, "PBEsol": 582.7, "LDA": 622.8, "one-shot HSE06": 581.8, "HSE06": 581.0}, "its_own_crystal's_part_of_that_meV_per_cation": {"r²SCAN+rVV10": 104.8, "r²SCAN": 136.5, "PBEsol": 114.0, "LDA": 62.4, "one-shot HSE06": 136.7, "HSE06": 137.2}}, "r²SCAN+rVV10_stress": {"about": "The film's stress beyond its crystal's, as the mean of its two faces. It's positive where a face would shrink, and x is along the cell's first axis.", "excess_stress_N_per_m": {"xx": 3.01, "yy": 7.35, "xy": 0.07}, "the_crystal's_own_GPa": {"xx": -12.45, "yy": -14.12, "xy": 0.02}}, "levels_eV": {"the_top's_vacuum_over_the_bottom's": {"r²SCAN+rVV10": -0.03, "r²SCAN": -0.03, "PBEsol": -0.03, "LDA": -0.04, "HSE06": -0.04}, "about_the_edges": "Against the vacuum beside each face. The film's own edges are its last filled and first empty levels, wherever in the film they lie. The crystal's edges are those of the bulk, placed by the mean potential at the middle layers' cations, so they leave out surface states and confinement.", "the_film's_own_edges": {"r²SCAN+rVV10": {"top": {"ionisation_energy": 7.7, "electron_affinity": 3.6}, "bottom": {"ionisation_energy": 7.74, "electron_affinity": 3.63}, "gap": 4.11}, "one-shot HSE06": {"top": {"ionisation_energy": 8.48, "electron_affinity": 3.13}, "bottom": {"ionisation_energy": 8.51, "electron_affinity": 3.17}, "gap": 5.34}, "HSE06": {"top": {"ionisation_energy": 8.44, "electron_affinity": 3.2}, "bottom": {"ionisation_energy": 8.48, "electron_affinity": 3.24}, "gap": 5.24}}, "the_crystal's_edges": {"r²SCAN+rVV10": {"top": {"ionisation_energy": 7.84, "electron_affinity": 3.3}, "bottom": {"ionisation_energy": 7.88, "electron_affinity": 3.33}, "gap": 4.55}, "one-shot HSE06": {"top": {"ionisation_energy": 8.61, "electron_affinity": 2.84}, "bottom": {"ionisation_energy": 8.65, "electron_affinity": 2.88}, "gap": 5.77}, "HSE06": {"top": {"ionisation_energy": 8.61, "electron_affinity": 2.91}, "bottom": {"ionisation_energy": 8.65, "electron_affinity": 2.95}, "gap": 5.69}}}, "r²SCAN+rVV10_structure": {"about": "Coordinations are Hoppe's effective ones, with their weighted bond lengths. An anion's charge is Bader's, with its hydrogens'. A face's anions are those down to 1.2 Å under its outer layer of cations.", "space_group_within_0.05_A": "P1", "its_cut_leaves_two_like_faces": true, "the_crystal": {"coordination": 6.9, "bond_A": 2.122, "bader_charge_e": 2.66, "anions": ["8 O on 3 cations at 2.10 Å, -1.33 e", "8 O on 4 cations at 2.15 Å, -1.33 e"]}, "layers_of_cations_from_the_top": {"coordination": [5.0, 6.4, 6.3, 6.3, 6.5, 4.9], "bond_A": [2.051, 2.115, 2.104, 2.103, 2.116, 2.047], "bader_charge_e": [2.59, 2.66, 2.66, 2.66, 2.66, 2.59]}, "spacings_between_them_A": [2.665, 2.583, 2.725, 2.573, 2.674], "their_changes_from_the_crystal's_percent": [-2.9, 8.0, -0.7, 7.6, -2.6], "each_face's_anions_and_any_foreign_ones_inside": {"top": ["2 O on 2 cations at 2.01 Å, -1.27 e", "1 O on 3 cations at 2.08 Å, -1.31 e", "1 O on 4 cations at 2.21 Å, -1.34 e"], "bottom": ["2 O on 2 cations at 2.01 Å, -1.26 e", "1 O on 3 cations at 2.07 Å, -1.31 e", "1 O on 4 cations at 2.21 Å, -1.34 e"]}, "cell_A": [[4.911, 0.0, 0.0], [0.0, 5.081, 0.0], [0.0, 0.0, 29.3]], "fractional_positions": {"O": "0.9839 0.8132 0.7611; 0.4810 0.2819 0.7551; 0.4514 0.7447 0.6958; 0.9623 0.3027 0.6905; 0.9619 0.7977 0.6730; 0.4381 0.2323 0.6623; 0.5093 0.7385 0.6001; 0.0301 0.2947 0.5953; 0.0015 0.7990 0.5886; 0.5483 0.2322 0.5733; 0.1566 0.6200 0.5148; 0.6227 0.8593 0.5115; 0.1215 0.1410 0.4903; 0.6539 0.3834 0.4833; 0.0470 0.7578 0.4258; 0.5018 0.1861 0.4118; 0.5223 0.6934 0.4049; 0.0150 0.2524 0.4000; 0.9376 0.7684 0.3375; 0.4479 0.2087 0.3276; 0.4561 0.7039 0.3102; 0.9416 0.2571 0.3030; 0.9832 0.7160 0.2448; 0.4750 0.1965 0.2389", "Zr": "0.7434 0.5573 0.7294; 0.7521 0.0531 0.6301; 0.7797 0.5264 0.5459; 0.7758 0.0100 0.4538; 0.7257 0.4437 0.3611; 0.7234 0.9562 0.2763", "Hf": "0.2274 0.0440 0.7218; 0.2226 0.5529 0.6392; 0.2754 0.9760 0.5470; 0.2763 0.4599 0.4531; 0.2549 0.9395 0.3702; 0.2402 0.4452 0.2725"}}, "notes_on_the_results": {"doubts": ["Any faces with which it leaves its phase are passed over, so its faces needn't be those that it has at other thicknesses.", "It may be partway to the polar orthorhombic (Pca2₁) phase, whose crystal, turned and evenly strained, fits its middle better than its own does: the atoms are a root-mean-square 0.23 Å off, against 0.25.", "It lies on another cut of the crystal than the one that breaks the fewest bonds, on which it ended higher or left its phase. Like films may lie on either cut, and a difference between them can be mainly due to that.", "Though it passes our marks, it may lie between the polar and antipolar phases, so its energy and stress aren't counted as its faces' own.", "No barrier towards the lower film was calculated, so this one may only rest on a shoulder on the way there."]}, "run_times": ["a crystal's r²SCAN+rVV10 relaxation in VASP, with steps from PET-MAD, 6 runs (12 to 24 atoms): 246 to 986 s each on 16 vCPUs (AMD EPYC, Intel Xeon).", "a search of the faces with the learned potential PET-MAD, 2 runs (36 atoms): 110 to 195 s each on 16 vCPUs (AMD EPYC).", "a film's r²SCAN+rVV10 relaxation in VASP, with steps from PET-MAD, 12 runs (36 atoms): 309 to 1,619 s each on 16 vCPUs (AMD EPYC, Intel Xeon).", "relaxations with the learned potential PET-MAD, 6 runs (36 atoms): 44 to 75 s each on 8 vCPUs (AMD EPYC, Intel Xeon).", "a film's single points in VASP, in r²SCAN+rVV10, r²SCAN, PBEsol and the LDA, with Bader's charges by critic2 (36 atoms): 478 s on 16 vCPUs (AMD EPYC).", "a film's one-shot HSE06 single point in VASP, after one in r²SCAN+rVV10 (36 atoms): 520 s on 16 vCPUs (AMD EPYC).", "a film's HSE06 single point in VASP, after one in r²SCAN+rVV10 (36 atoms): 2,470 s on 32 vCPUs (AMD EPYC).", "a crystal's single points in VASP, in r²SCAN+rVV10, r²SCAN, PBEsol and the LDA, with Bader's charges by critic2, 2 runs (24 atoms): 262 to 296 s each on 8 vCPUs (Intel Xeon).", "a crystal's one-shot HSE06 single point in VASP, after one in r²SCAN+rVV10, 3 runs (24 atoms): 156 to 281 s each on 16 vCPUs (AMD EPYC, Intel Xeon).", "a crystal's HSE06 single point in VASP, after one in r²SCAN+rVV10, 4 runs (12 to 24 atoms): 929 to 4,930 s each on 32 vCPUs (AMD EPYC).", "a crystal's single points in VASP, in r²SCAN+rVV10, r²SCAN, PBEsol and the LDA, with Bader's charges by critic2, 2 runs (12 to 24 atoms): 322 to 505 s each on 16 vCPUs (AMD EPYC).", "a crystal's one-shot HSE06 single point in VASP, after one in r²SCAN+rVV10 (12 atoms): 210 s on 8 vCPUs (AMD EPYC)."]}